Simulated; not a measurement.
{"formula": "Cu8SiSe6", "space_group": "Pmn2_1", "property": "refractive index and optical absorption", "method": {"name": "r²SCAN by independent particles, moved to HSE06's gap, without excitons, local fields, phonons or spin–orbit coupling", "program": "dft", "known_error": "In our tests on 54 crystals with direct gaps over 1.2 eV, it missed the refractive index measured below the gap by 3% on average, while Abbe numbers were about a quarter too high, and absorption near the edge was often only half the measured."}, "notes": ["The onsets share the error of HSE06's gap. In our tests on 80 compounds of Cu or Ag, HSE06 missed the measured gap by 0.35 eV on average, and was usually too narrow.", "The remaining notes are on the crystal's structure and ground state.", "r²SCAN puts Cu's and Ag's filled d levels too high, so such a compound's gap is typically 0.6 to 1.1 eV too narrow, and can close."], "caution": "Some of these results are doubtful; see the notes after them.", "structure": {"cell": {"a": 7.23, "b": 7.201, "c": 10.213}, "sites": [["Cu", "2a", 0, 0.0866, 0], ["Cu", "2a", 0, 0.2516, 0.442], ["Cu", "4b", 0.2176, 0.601, 0.8134], ["Cu", "4b", 0.1886, 0.6492, 0.1274], ["Cu", "4b", 0.1868, 0.0032, 0.2069], ["Si", "2a", 0, 0.7547, 0.4762], ["Se", "2a", 0, 0.2838, 0.207], ["Se", "2a", 0, 0.5035, 0.6096], ["Se", "2a", 0, 0.7589, 0.9555], ["Se", "2a", 0, 1.0077, 0.6029], ["Se", "4b", 0.2396, 0.2519, 0.8557]], "relaxed_in": "r²SCAN", "starting_structure": "a measured one from the Crystallography Open Database"}, "values": {"refractive_index_at_long_wavelengths": 3.11, "electronic_permittivity": 9.7, "refractive_index_at_589_nm": 3.49, "refractive_index_at_589_nm_by_polarisation": {"along a": 3.51, "along b": 3.41, "along c": 3.53}, "birefringence_at_long_wavelengths": 0.035, "birefringence_at_589_nm": 0.115, "abbe_number": null, "onset_of_direct_absorption_at_1_per_μm_eV": 1.36, "onset_above_band_gap_eV": 0.07, "onset_of_direct_absorption_at_10_per_μm_eV": 2.48, "direct_absorption_at_589_nm_per_μm": 5.0, "efficiency_of_an_ideal_solar_cell_0.5_μm_thick_by_direct_absorption_percent": 30.6}, "ground_state": {"method": "r²SCAN", "program": "dft", "energy_above_hull_meV_per_atom": 74, "magnetic_order": "none"}, "notes_on_the_results": {"notes": ["Every transition is moved up by 0.70 eV, which makes the least direct gap 1.29 eV, as in HSE06. That is also its band gap.", "The transition across r²SCAN's least direct gap, at Γ, is allowed: its Kane energy 2|p|²/m is 1.14 eV, as a mean over polarisations (0.00 along a, 3.4 along b and 0.00 along c).", "Some polarisation reaches 1 per μm at 1.30 eV, and at 1.52 eV all of them do, a spread of 0.22 eV. By axis, it is first reached at 1.48 eV along a, 1.30 eV along b and 1.52 eV along c.", "Up to 8 eV, the mean ε₂, smoothed by 0.1 eV, has peaks of 11 at 3.8 eV and 9.9 at 7.0 eV.", "Light of 589 nm lies above the direct gap, so the index there is the real part of a complex one, which we haven't tested and which can change fast with the wavelength. The mean index rises by 0.4523 from 656 to 486 nm, for an Abbe number of 5.5, which doesn't count, since the crystal absorbs at or near those wavelengths.", "Sunlight (AM1.5G) offers 36.0 mA/cm² above the band gap of 1.29 eV, of which a film 500 nm thick on a mirror, with no reflection at its front, absorbs 33.4. With only the radiative loss of a perfect absorber with that gap, a film's efficiency would be 30.6%. That is as uncertain as the absorption near the edge.", "The shift exceeds the gap that it corrects, so the strength of the absorption near the edge is uncertain."]}, "run_times": {"this_property": ["HSE06 single point with band energies (30 atoms, 36 k-points, bands at 6 k-points): 3.0 min on 32 vCPUs (AMD EPYC).", "r²SCAN single point with independent-particle optics (30 atoms, 72 k-points, 36-point k-mesh for the optics, 358 bands, k·p interpolation between the k-points): 1.7 min on 16 vCPUs (AMD EPYC).", "r²SCAN single point with independent-particle optics (30 atoms, 72 k-points, 1 k-point for the optics, 41 empty bands): 76 s on 16 vCPUs (AMD EPYC).", "Together these used 2.4 vCPU-hours."]}}